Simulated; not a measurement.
{"formula": "Y2MnFeSi2", "space_group": "P-4m2", "property": "altermagnetism and spin splitting", "method": {"name": "r²SCAN", "program": "dft", "known_error": "Its classing of a given order agreed with a second analysis for all 137 antiferromagnets in our tests, so it is as sure as the calculated order and structure."}, "notes": ["These values belong to the calculated collinear order, which may well not be the real one, and another order would have others.", "The remaining notes are on the crystal's structure and ground state.", "r²SCAN puts the magnetic metals Cr, Fe and Co too low in energy beside many of their compounds, so one that has been made can seem unstable, most of all where that element is among its competing phases.", "r²SCAN can give a metal moments that are too large, or that the real one lacks, and can choose the wrong order."], "caution": "The crystal's structure or ground state is in some doubt; see the notes after the results.", "structure": {"cell": {"a": 3.989, "c": 7.05}, "sites": [["Y", "2g", 0, 0.5, 0.3352], ["Mn", "1a", 0, 0, 0], ["Fe", "1b", 0.5, 0.5, 0], ["Si", "2g", 0, 0.5, 0.7854]], "relaxed_in": "r²SCAN", "starting_structure": "a calculated one from the Open Quantum Materials Database"}, "values": {"is_altermagnet": false, "largest_spin_moment_within_a_sphere_μB": 3.33}, "ground_state": {"method": "r²SCAN", "program": "dft", "energy_above_hull_meV_per_atom": 58, "magnetic_order": "antiferromagnetic", "kind_of_order_is_decided_in_this_method": false}, "notes_on_the_results": {"notes": ["In the calculated order, spins are opposed in half of the Fe–Mn pairs at 2.82 Å and in half of the Fe–Fe pairs at 3.99 Å. The real crystal's pattern can be another.", "It isn't an altermagnet, since a translation takes one spin's atoms to the other's, which makes the two spins' bands the same at every k-point. None of the orders that were searched is one.", "The remaining notes are on the crystal's structure and ground state.", "The magnetic order is undecided, since the lowest states are too close to rank with confidence.", "In its magnetic order, a distortion strains the crystal by up to 0.9% and shifts atoms by up to 0.02 Å, which is averaged out in the structure that is given."]}}